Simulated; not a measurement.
{"formula": "Rb4Y3UTe8", "space_group": "R-3m", "property": "magnetic ground state among collinear orders", "method": {"name": "r²SCAN+rVV10", "program": "dft", "known_error": "On compounds of Ce, Yb and the actinides in our tests, it told rightly whether a magnet has a net moment or is an antiferromagnet in 29 of 41, and gave moments to 30 of 43 that have no magnetic order. Its competing phases and elements may have used any of our builds. Put on one zero, their energies agreed within 0.13 meV per atom in nine of ten, but about one magnetic run in fifty ended in another state."}, "notes": ["The moments are spins alone, and a site's is that within a sphere whose radius is about 0.4 of its atom's shortest bond.", "The values with spin–orbit coupling rest on a further run, with no atom moved and the spins started along c. All the others leave it out. A small change in an actinide's spin doesn't show that the coupling matters little.", "A partly filled 5f shell has several states in r²SCAN, and a calculation can end in one that is up to 0.1 eV per atom above the lowest, with another gap and another ranking of the magnetic orders.", "The moments on uranium are the spins alone, without the orbital moment, which opposes the spin and is usually as large or larger. The real moments on uranium, and their order, may be quite different, or they may vanish.", "The ground state's two gaps alone don't show whether spin–orbit coupling has inverted the bands.", "With spin–orbit coupling a gap in r²SCAN+rVV10 is usually too narrow, unless the bands are inverted, so it needn't be nearer the real one than the gap without."], "caution": "Some of these results are doubtful; see the notes after them.", "structure": {"cell": {"a": 9.048, "c": 25.314}, "sites": [["Rb", "3a", 0, 0, 0], ["Rb", "9e", 0.5, 0, 0], ["Y", "9d", 0.5, 0, 0.5], ["U", "3b", 0, 0, 0.5], ["Te", "6c", 0, 0, 0.2338], ["Te", "18h", 0.1634, 0.8366, 0.0986]], "relaxed_in": "r²SCAN+rVV10", "starting_structure": "a calculated one from the Alexandria database"}, "values": {"magnetic_order": "ferromagnetic", "kind_of_order_is_decided_in_this_method": false, "net_moment_μB_per_formula_unit": 3.0, "magnetisation_T": 0.058, "site_moments_μB": {"U": 2.81}, "with_spin_orbit": {"sizes_of_spin_moments_μB": {"U": 2.68}, "net_spin_moment_μB_per_formula_unit": 2.89}, "without_it_on_the_same_k_points": {"sizes_of_spin_moments_μB": {"U": 2.81}, "net_spin_moment_μB_per_formula_unit": 3.0}, "list_of_orders": [{"order": "spins opposed in none of the U–U pairs at 9.05 Å and all at 9.92 Å", "energy_meV_per_magnetic_atom": 0.0}, {"order": "parallel spins", "energy_meV_per_magnetic_atom": 0}, {"order": "spins opposed in 2/3 of the U–U pairs at 9.05 Å and 2/3 at 9.92 Å", "energy_meV_per_magnetic_atom": 1.2}, {"order": "spins opposed in 2/3 of the U–U pairs at 9.05 Å and 1/3 at 9.92 Å", "energy_meV_per_magnetic_atom": 1.2}]}, "ground_state": {"method": "r²SCAN+rVV10", "program": "dft", "energy_above_hull_meV_per_atom": 2}, "notes_on_the_results": {"notes": ["By their coarse meshes of k-points, the list's energies can be several meV off.", "The magnetic order is undecided, since the lowest states are too close to rank with confidence. One of them has opposed spins and no net moment, and the values are for another. The spins lie 9.0 Å or more apart and hardly couple, so they would be paramagnetic at all but the lowest temperatures.", "This is the lowest state found from five collinear starts. The list's distances and energies, per U, are from rougher runs with fewer k-points, on the structure relaxed from parallel spins. With the full k-points, and relaxed only where that promised a gain, the best other state lies 0.1 meV per U higher. In the rougher runs, an opposed order at +1.2 meV per U has a gap in r²SCAN+rVV10 that is 0.09 eV wider than parallel spins'. The list leaves out the state without moments, which lies at +2163.", "In r²SCAN+rVV10, a gap as narrow as this crystal's is often half the real one, or less."]}}